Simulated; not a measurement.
{"step": "SiBr2Cl2* → SiBr2Cl* + Cl*", "face": "TiSi(210)", "about": "Part of a network of reactions for the thermal atomic layer deposition of TiSi on itself. The slab was cut from the crystal at rev-vdW-DF2's lattice (a = 6.520, b = 3.632, c = 4.994 Å), and is 8.2 Å thick, with its lowest 56% of atoms held and Si outermost. In rev-vdW-DF2 it had the lowest surface energy of 38 endings of 9 low-index faces that aren't polar, each in its smallest cell, at chemical potentials midway between those of the film's equilibria with its two neighbouring solids. In rev-vdW-DF2's tests of this slab with Cl, CO and an adatom, a finer k-mesh than the energies' moved an energy of adsorption by up to 0.005 eV (0.3%), a wider cell (where the site was the same) by 0.006 eV (0.4%), and more held layers by 0.03 eV (1.6%), where the percentages are of those energies' mean size.", "method": "Plane-wave PAW DFT in our DFT code. rev-vdW-DF2 made the structures and vibrations, from starts that learned potentials proposed, and r²SCAN+rVV10, optB88-vdW and RPBE are single points on those structures. optB88-vdW is close kin to rev-vdW-DF2, so their agreement shows little, and RPBE has no dispersion, so it binds large fragments too weakly. A star marks what is adsorbed. Each fragment is alone in its cell on a clean face, where a film that grows is crowded and rough. Energies are electronic, with no zero-point energy unless they say so. The slab is Ti32Si32, with its lowest 36 atoms held, in a cell of 0.97 nm² by 27.5 Å, with a dipole correction. Its k-mesh is 2×2 shifted for structures and 3×3 shifted for energies, which are extrapolated from a Gaussian smearing of 0.2 eV. Each energy had a search for lower electronic states. rev-vdW-DF2's also tested for a magnet, and the other methods have spin only where it found one. Wavenumbers are with the slab held still, so by the reduced mass the stretch of a bond to one of its atoms is too low, by up to about half where that atom is much the lighter. Reactants and products are each at their lowest found, and apart, from runs that aren't among those timed here. For a metal complex that any cycle doses, a whole silane, H2, O2, O3 and N2O, that is only among the forms in which it lands from the gas. Free molecules and solids were relaxed in rev-vdW-DF2 too, in cells and meshes of their own, and each method has one cutoff for them and the slab. Atoms count as bonded within 1.22 times the sum of their covalent radii plus 0.1 Å, and hollows of different stacking aren't told apart.", "search": "The learned potential PET-MAD began 36 scans and 80 guesses with the bonds half made, and refined the lowest. Another learned potential climbed from 32 copies of the lowest tops. DFT tried 2 of the lowest paths, and a lower one may exist. Moves between sites and conformers are taken to be faster than the step. One calculator jumped between all these structures, which is the likely cause of any warning on its trajectory's energy.", "known_errors": ["Against 15 barriers of small molecules on Ru, Rh, Ir and NiAl, derived from measurements (three are those of functionals that match molecular beams, one of them RPBE), the mean absolute error was 0.41 eV (46% of the mean size) in rev-vdW-DF2, 0.50 (55%) in r²SCAN+rVV10, 0.35 (39%) in optB88-vdW and 0.16 (18%) in RPBE. On average rev-vdW-DF2 put the 7 from the gas 0.56 eV (77%) too low, the 5 splittings on the surface 0.29 eV (31%) too low and the 3 recombinations 0.28 eV (22%) too high. In rev-vdW-DF2, 29 differences between them of over 0.2 eV (0.87 on average) were 58% off, and 86% had the right sign. So rev-vdW-DF2 missed our pass mark (0.2 eV and 25%, with differences under 50% off and 85% right in sign). RPBE met it. Trends between faces are barely tested. No measured case had a halogen, a precursor or a large ligand, or was on Mo or a silicide.", "A random 162 steps were searched again on PET-MAD alone, about three times as hard and from another seed. In rev-vdW-DF2 its top was over 0.1 eV lower (about 14% of a typical barrier) in 24, and that much higher in 11. Only 10 of the lower ones were converged saddles that lead to the products, and those were at most 0.5 eV lower.", "As a test of the program alone, VASP made r²SCAN+rVV10 single points on the same structures for 1099 steps of smaller fragments without spin. Its barriers differed from our DFT code's by a mean 0.004 eV (0.6% of their mean size), and by at most 0.03."], "outcome": "On the lowest proposed path DFT couldn't converge this step's saddle, so the barrier is only an estimate, which may be too high or too low. The top is no stationary point: DFT relaxed it with its reacting coordinates held where PET-MAD's path was highest, and with springs on any other bond within the adsorbate that was about to part. Its distances from the slab were held too, as a first relaxation slid away from that point or was otherwise unsound. ", "reaction_energy_eV": {"rev-vdW-DF2": -1.88, "r²SCAN+rVV10": -1.73, "optB88-vdW": -1.87, "RPBE": -1.4, "range": "0.48 eV, 28% of their mean size (0.15 eV without RPBE)", "signs": "agree"}, "in_rev-vdW-DF2": {"apart": {"SiBr2Cl2*": "Br to 1 Ti", "Cl*": "Cl to 1 Ti", "SiBr2Cl*": "Si to 1 Ti; Br to 1 Ti (×2)"}, "at_the_top": {"bonds_to_the_slab_Å": {"Cl1–Ti(s)": [2.75], "Br4–Ti(s)": [2.69]}, "own_bonds_Å": {"Cl1–Si2": 2.19, "Si2–Cl3": 2.04, "Si2–Br4": 2.29, "Si2–Br5": 2.22}, "bader_charge_e": -0.26, "bader_charges_e": {"Cl1": -0.73, "Si2": 2.4, "Cl3": -0.71, "Br4": -0.61, "Br5": -0.61}, "work_function_eV": {"clean": 4.59, "with_it": 4.28}, "d_band_centre_of_the_bonded_atoms_when_clean_eV": 1.05, "largest_move_of_a_slab_atom_Å": 0.08, "wavenumbers_cm-1": "14 28 40 45 56 73 96 119 140 152 176 205 393 446 543", "structure_Å": "Cl1 0.00 0.00 1.96; Si2 -1.23 1.36 3.15; Cl3 -1.37 0.47 4.99; Br4 -3.38 1.31 2.34; Br5 -0.36 3.37 3.47; Ti(s) -0.30 0.12 -0.76; Ti(s) -3.19 1.41 -0.34"}}, "notes": ["SiBr2Cl2* is taken as it lands from the gas, with no full bond from its Si to the slab. A form with one may be much lower, and may be the one in which it lands on another face.", "In RPBE the reactant lies above the free molecule at this structure, so that method's rates here mean little."], "run_times": ["a search for a fragment's poses with the learned potential PET-MAD (69 atoms): 448 s on 16 vCPUs (Intel Xeon).", "a search for a step's saddles with the learned potential PET-MAD (69 atoms): 2,584 s on 16 vCPUs (Intel Xeon).", "rev-vdW-DF2 search for a saddle and its ends in our DFT code, with the learned potential PET-MAD choosing the steps, 2 runs (69 atoms): 355 to 1,930 s each on 16 vCPUs (AMD EPYC, Intel Xeon).", "rev-vdW-DF2 relaxation of a slab in our DFT code (64 atoms): 52 s on 16 vCPUs (Intel Xeon).", "rev-vdW-DF2 single point on a slab in our DFT code, with a search for lower electronic states, 3 runs (64 to 69 atoms): 33 to 312 s each on 16 vCPUs (AMD EPYC, Intel Xeon).", "r²SCAN+rVV10 single point on a slab in our DFT code, with a search for lower electronic states, 2 runs (64 to 69 atoms): 89 to 169 s each on 16 vCPUs (AMD EPYC).", "optB88-vdW single point on a slab in our DFT code, with a search for lower electronic states, 2 runs (64 to 69 atoms): 31 to 43 s each on 16 vCPUs (AMD EPYC, Intel Xeon).", "RPBE single point on a slab in our DFT code, with a search for lower electronic states, 2 runs (64 to 69 atoms): 33 to 44 s each on 16 vCPUs (AMD EPYC, Intel Xeon).", "searches for saddles and their ends with a learned potential, and not DFT (69 atoms): 15 s on one shared H100.", "rev-vdW-DF2 relaxation of a held top in our DFT code, with the learned potential PET-MAD choosing the steps (69 atoms): 60 s on 16 vCPUs (AMD EPYC).", "rev-vdW-DF2 force constants of an adsorbate by finite differences in our DFT code (69 atoms): 301 s on 16 vCPUs (AMD EPYC)."]}